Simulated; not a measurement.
{"formula": "Ba2SnS4", "space_group": "P2_1/m", "property": "orbital make-up of the electronic states", "method": {"name": "r²SCAN+rVV10, with Löwdin's projections of the states", "program": "our DFT code", "known_error": "In our tests on 61 crystals, our DFT code and VASP agreed within 0.05 eV on a centre and 1 point on a share nine times in ten, but another choice of orbitals often changes a share by 10 to 60% of itself, and typically moves a centre by 0.1 eV, or by 0.3 for an early metal's d and 0.7 for a metal's p."}, "notes": ["Our DFT code projects the states on free atoms' orbitals, made orthogonal by Löwdin's method, and our own script averages over energy, so counts and shares are approximate.", "A shell's centre is the mean energy of the middle 80% of its filled states, over all its element's atoms, and its marks are the means around their 10% and 90% points. Its count includes its share of the bonds, so a formally empty shell has one too.", "Energies are from the valence-band top, and states are counted down to −17 eV. A shell may have gaps between its marks, so its centre is a mean and needn't be a level. Weight in a distant band can pull a mark far out, and the centre too.", "The shares of the highest filled and the lowest empty state are means over any states that are degenerate with them. Those within 0.3 eV can differ, since a flatter band nearby can outweigh that state.", "The rest of the states lies in shells that aren't named, such as most elements' outer s, or in no orbital, as between the atoms. Most metals' empty p shells aren't projected on, so their neighbours' counts and shares take in part of that weight.", "The empty d shell of Ba is projected on for the shares, and not for the counts.", "The d shell of Ba is wide enough to take in part of the neighbours' states, so its weight in the filled states can be too high.", "These states are calculated without spin–orbit coupling, which would split Ba 5p and Sn 5p.", "The remaining notes are on the crystal's structure and ground state.", "The gap in r²SCAN+rVV10 is typically 20 to 30% too narrow, by our tests."], "caution": "The crystal's structure or ground state is in some doubt; see the notes after the results.", "structure": {"cell": {"a": 7.099, "b": 6.939, "c": 8.787, "beta": 108.69}, "sites": [["Ba", "2e", 0.2174, 0.25, 0.0524], ["Ba", "2e", 0.2713, 0.25, 0.5684], ["Sn", "2e", 0.7742, 0.25, 0.2026], ["S", "2e", 0.5764, 0.25, 0.3761], ["S", "2e", 0.5958, 0.25, 0.9215], ["S", "4f", -0.0031, 0.0119, 0.7351]], "relaxed_in": "r²SCAN+rVV10", "starting_structure": "a calculated one from the Alexandria database"}, "values": {"filled_shells": {"Ba 5p": {"electrons_per_atom": 6.0, "centre_eV": -12.15, "lower_mark_eV": -12.9, "upper_mark_eV": -11.2}, "Sn 5s": {"electrons_per_atom": 1.1, "centre_eV": -8.35, "lower_mark_eV": -13.4, "upper_mark_eV": -6.0}, "Sn 5p": {"electrons_per_atom": 2.1, "centre_eV": null, "lower_mark_eV": null, "upper_mark_eV": -2.6}, "S 3p": {"electrons_per_atom": 5.0, "centre_eV": -1.68, "lower_mark_eV": -3.9, "upper_mark_eV": -0.7}}, "shares_within_0.3_eV_of_the_valence_band_top_percent": {"S 3p": 94, "Ba 5d": 2, "Sn 5p": 1, "the rest": 3}, "shares_within_0.3_eV_of_the_conduction_band_bottom_percent": {"S 3p": 37, "Sn 5s": 28, "Ba 5d": 12, "Sn 5p": 2, "the rest": 21}, "shares_of_the_highest_filled_state_percent": {"S 3p": 95, "Ba 5d": 2, "the rest": 2}, "shares_of_the_lowest_empty_state_percent": {"S 3p": 35, "Sn 5s": 25, "Ba 5d": 3, "Sn 5p": 2, "the rest": 35}}, "ground_state": {"method": "r²SCAN+rVV10", "program": "our DFT code", "energy_above_hull_meV_per_atom": 8, "magnetic_order": "none"}, "notes_on_the_results": {"notes": ["Part of Sn 5p lies far down, among the s bands, which pull its lower mark down to −12.4 eV, and can pull its centre too, which comes out at −5.67 eV, so neither is given as a value.", "The highest energy at which Ba 5p holds most of the states is −11.60 eV, with no empty range between that and the next filled states.", "The remaining notes are on the crystal's structure and ground state.", "The crystal lies 8 meV per atom above another structure of this formula, one from the Materials Project in space group P2_1/c."]}, "run_times": {"this_property": ["Our DFT code, r²SCAN+rVV10 single point with density of states, 2 runs (14 atoms, 48 k-points, 504-point k-mesh for the density of states): 39 to 46 s each on 16 vCPUs (AMD EPYC).", "Of these, the runs added for the analysis of the shells (methods run: r²SCAN+rVV10) used 10 vCPU-minutes.", "Of these, the runs added for the analysis of the band edges (methods run: r²SCAN+rVV10) used 12 vCPU-minutes.", "A calculation may also rest on runs that weren't added for it."]}}